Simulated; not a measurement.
{"material": "amorphous Ge₀.₇B₀.₃O₁.₈₅ on Si", "family": "amorphous insulators on silicon, germanium and other cubic channels", "design": {"channel": "Si", "host": "Ge", "guest": "B", "share": 0.3, "nitrogen": 0}, "what": "one periodic stack of amorphous Ge₀.₇B₀.₃O₁.₈₅ and Si(001), with two interfaces", "formula": "B14Ge32O101Si88", "method": "A stack is periodic, with two abrupt interfaces on Si(001), and has no native oxide, interlayer, hydrogen or fixed charge. The insulator has just enough extra anions to take the electrons of the faces' cut bonds. The insulator was melted and quenched between the faces by the learned potential PET-MAD, with every mass set to 25 u, under restraints that keep the channel whole, its back bonds free of anions, the anions apart and the film unpolarised. Then r²SCAN relaxed it for up to about eight steps at one k-point, with the channel's inner planes held, and lined up the two sides by the potentials at their atoms. The insulator's edges are medians over 6 cells of the glass alone, which PET-MAD quenched and r²SCAN relaxed. They are from PBE0 with 1/ε∞ of exact exchange, in one snapshot of PET-MAD's zero-point and 300 K vibrations. The channel's edges are HSE06's at r²SCAN's lattice, with the valence edge raised as spin–orbit coupling raises r²SCAN's. The code is our DFT code, but for the channel's lattice and spin–orbit shift and the glass's ε∞, which are VASP's.", "check_against_measurements": {"summary": "This method failed its check, against internal photoemission from one group on 12 channels and photoemission from seven groups on silicon. Between channels, a change in the insulator's conduction edge over the channel's valence edge was 0.68 eV off (root mean square), where 0.5 was allowed and predicting no change gives 0.70. A change of insulator was 0.69 eV off for electrons, against 0.64, and 0.87 for holes, against 0.92. Without silica, both were about twice as far off as predicting no change. Against internal photoemission, the conduction edges of insulators other than silica lay 0.5 eV too low on silicon, on average, and 0.5 eV too high on germanium. Barriers for holes were 0.7 eV too high on average, and Al₂O₃'s and HfO₂'s on silicon 0.9 to 2.3 eV too high. Nine of the alloy channels weren't compared, SiGe among them. The channel's gap, which the barrier for electrons subtracts, is unchecked, as are the density, the permittivity and the bonds.", "properties": {}}, "caveats": ["The potential feels no long-range field, and it sets where the ions near the interface end up, and so the interface's dipole. Melting eight pairs again in r²SCAN moved their mean barriers by up to 0.7 eV, and the standard errors leave that out.", "A stack has a gap if r²SCAN gives it over 0.3 eV at its one k-point. The others are averaged in, and the mean is unsound if they are the majority.", "By our own rule, a cell is partly crystallised if its cations' strongest Bragg peak is over half a perfect crystal's. Glassy ones have 0.15 to 0.4 of it, and some lie between.", "The hybrid's gaps of these glasses can miss those of real films by about 2 eV either way. Silica's is 9.9 eV against a measured 8.9 (Afanas'ev and Stesmans, 2000)."], "this_stack": {"electron_barrier_ev": null, "hole_barrier_ev": null, "r2scan_gap_at_one_k_point_ev": 0.134}, "mean_of_all_stacks": {"electron_barrier_ev": null, "hole_barrier_ev": null, "percent_with_a_gap": 20.0}, "partly_crystallised": false, "strongest_bragg_peak_of_the_cations": 0.156, "mean_atom_of_the_channel_faces": {"bonds_to_insulator_anions": 2.125, "bonds_to_insulator_cations": 0.0, "bonds_along_the_face": 0.0, "share_with_under_four_bonds": 0.0}, "largest_force_left_ev_angstrom": 0.135, "quench_ps": 14.1, "structure_from_learned_potential": {"lattice_angstrom": [[10.88, 0.0, 0.0], [0.0, 10.88, 0.0], [0.0, 0.0, 33.58]], "sites_fractional": [["Si", 0.0084, 0.0304, 0.4118], ["Si", 0.225, 0.2284, 0.4025], ["Si", 0.035, 0.5374, 0.4106], ["Si", 0.2317, 0.7519, 0.3976], ["Si", 0.5192, 0.0072, 0.4076], ["Si", 0.7071, 0.2309, 0.4066], ["Si", 0.5261, 0.5213, 0.4035], ["Si", 0.7316, 0.7309, 0.4098], ["Si", 0.1222, 0.3821, 0.366], ["Si", 0.3739, 0.117, 0.366], ["Si", 0.1075, 0.8875, 0.364], ["Si", 0.3769, 0.6279, 0.3642], ["Si", 0.6207, 0.3748, 0.3621], ["Si", 0.8661, 0.1302, 0.3688], ["Si", 0.6284, 0.8706, 0.3651], ["Si", 0.8739, 0.6221, 0.3679], ["Si", 0.9955, 0.2526, 0.3263], ["Si", 0.247, 0.999, 0.3241], ["Si", 0.9932, 0.7488, 0.3251], ["Si", 0.2515, 0.4997, 0.3244], ["Si", 0.494, 0.2466, 0.3241], ["Si", 0.7516, 0.0002, 0.3256], ["Si", 0.5009, 0.7522, 0.3237], ["Si", 0.7538, 0.4985, 0.3245], ["Si", 0.125, 0.125, 0.2835], ["Si", 0.375, 0.375, 0.2835], ["Si", 0.125, 0.625, 0.2835], ["Si", 0.375, 0.875, 0.2835], ["Si", 0.625, 0.125, 0.2835], ["Si", 0.875, 0.375, 0.2835], ["Si", 0.625, 0.625, 0.2835], ["Si", 0.875, 0.875, 0.2835], ["Si", 0.0, 0.0, 0.243], ["Si", 0.25, 0.25, 0.243], ["Si", 0.0, 0.5, 0.243], ["Si", 0.25, 0.75, 0.243], ["Si", 0.5, 0.0, 0.243], ["Si", 0.75, 0.25, 0.243], ["Si", 0.5, 0.5, 0.243], ["Si", 0.75, 0.75, 0.243], ["Si", 0.125, 0.375, 0.2025], ["Si", 0.375, 0.125, 0.2025], ["Si", 0.125, 0.875, 0.2025], ["Si", 0.375, 0.625, 0.2025], ["Si", 0.625, 0.375, 0.2025], ["Si", 0.875, 0.125, 0.2025], ["Si", 0.625, 0.875, 0.2025], ["Si", 0.875, 0.625, 0.2025], ["Si", 0.0, 0.25, 0.162], ["Si", 0.25, 0.0, 0.162], ["Si", 0.0, 0.75, 0.162], ["Si", 0.25, 0.5, 0.162], ["Si", 0.5, 0.25, 0.162], ["Si", 0.75, 0.0, 0.162], ["Si", 0.5, 0.75, 0.162], ["Si", 0.75, 0.5, 0.162], ["Si", 0.125, 0.125, 0.1215], ["Si", 0.375, 0.375, 0.1215], ["Si", 0.125, 0.625, 0.1215], ["Si", 0.375, 0.875, 0.1215], ["Si", 0.625, 0.125, 0.1215], ["Si", 0.875, 0.375, 0.1215], ["Si", 0.625, 0.625, 0.1215], ["Si", 0.875, 0.875, 0.1215], ["Si", 0.0028, 0.9956, 0.0799], ["Si", 0.2558, 0.2487, 0.0805], ["Si", 0.0067, 0.4954, 0.0822], ["Si", 0.2483, 0.7565, 0.0814], ["Si", 0.5015, 0.9942, 0.0821], ["Si", 0.7528, 0.2486, 0.0807], ["Si", 0.5079, 0.495, 0.08], ["Si", 0.7499, 0.7475, 0.0797], ["Si", 0.1299, 0.3726, 0.0404], ["Si", 0.3837, 0.1198, 0.0419], ["Si", 0.1326, 0.8782, 0.0371], ["Si", 0.3626, 0.6141, 0.0471], ["Si", 0.6368, 0.3754, 0.0376], ["Si", 0.8787, 0.1223, 0.0404], ["Si", 0.6153, 0.8668, 0.0399], ["Si", 0.8858, 0.6224, 0.0431], ["Si", 0.0045, 0.2443, 0.9979], ["Si", 0.2327, 0.0374, 0.9987], ["Si", 0.0241, 0.7263, 0.0009], ["Si", 0.2326, 0.5208, 0.0013], ["Si", 0.5289, 0.2207, 0.0022], ["Si", 0.7321, 0.0141, 0.002], ["Si", 0.5101, 0.7995, 0.9811], ["Si", 0.8018, 0.4729, 0.0008], ["O", 0.3712, 0.9917, 0.6194], ["B", 0.2116, 0.7106, 0.6585], ["Ge", 0.7621, 0.746, 0.8687], ["O", 0.1001, 0.1952, 0.7299], ["B", 0.7902, 0.3334, 0.4817], ["Ge", 0.782, 0.2574, 0.8391], ["Ge", 0.0181, 0.298, 0.523], ["O", 0.0256, 0.4989, 0.4563], ["O", 0.0744, 0.6899, 0.7462], ["O", 0.85, 0.5799, 0.674], ["O", 0.0103, 0.2324, 0.9484], ["O", 0.4968, 0.9337, 0.9618], ["Ge", 0.4671, 0.1057, 0.6011], ["O", 0.9077, 0.2941, 0.4853], ["O", 0.9981, 0.5008, 0.881], ["O", 0.9987, 0.8826, 0.5295], ["B", 0.3076, 0.7594, 0.5237], ["Ge", 0.8767, 0.421, 0.6794], ["Ge", 0.9385, 0.2515, 0.6115], ["O", 0.3888, 0.785, 0.4925], ["O", 0.1582, 0.3722, 0.9243], ["Ge", 0.01, 0.1044, 0.8181], ["Ge", 0.3978, 0.9796, 0.9205], ["Ge", 0.3013, 0.958, 0.7378], ["O", 0.4632, 0.5717, 0.9115], ["O", 0.5502, 0.1638, 0.7349], ["B", 0.6658, 0.371, 0.5447], ["B", 0.8593, 0.8505, 0.9451], ["Ge", 0.7383, 0.9004, 0.7931], ["O", 0.954, 0.7863, 0.9626], ["O", 0.249, 0.3677, 0.6643], ["O", 0.278, 0.2778, 0.444], ["O", 0.8685, 0.8575, 0.6355], ["O", 0.9906, 0.7188, 0.5758], ["O", 0.6692, 0.27, 0.8755], ["O", 0.8003, 0.0549, 0.5239], ["Ge", 0.5756, 0.2276, 0.7812], ["O", 0.5953, 0.9342, 0.7667], ["O", 0.7257, 0.3963, 0.5102], ["O", 0.8639, 0.1115, 0.6027], ["O", 0.6722, 0.2592, 0.5637], ["O", 0.2119, 0.6322, 0.9047], ["Ge", 0.3961, 0.9893, 0.8215], ["Ge", 0.1561, 0.4897, 0.8897], ["O", 0.6971, 0.6099, 0.8861], ["O", 0.6126, 0.1201, 0.4196], ["O", 0.4832, 0.4385, 0.4408], ["O", 0.1602, 0.9554, 0.7124], ["O", 0.67, 0.9895, 0.6809], ["Ge", 0.2371, 0.6852, 0.741], ["O", 0.2698, 0.0137, 0.9521], ["O", 0.308, 0.8134, 0.7607], ["O", 0.8976, 0.153, 0.8519], ["Ge", 0.9532, 0.0204, 0.5083], ["Ge", 0.4096, 0.3596, 0.6549], ["B", 0.4909, 0.4356, 0.586], ["O", 0.2678, 0.5302, 0.4666], ["O", 0.121, 0.1285, 0.415], ["O", 0.0398, 0.4077, 0.6848], ["O", 0.3131, 0.853, 0.5517], ["O", 0.9444, 0.3343, 0.5677], ["O", 0.4795, 0.3976, 0.7006], ["O", 0.7875, 0.5485, 0.9595], ["O", 0.7231, 0.1833, 0.7969], ["Ge", 0.918, 0.5288, 0.8378], ["B", 0.3864, 0.8515, 0.4588], ["Ge", 0.3535, 0.3978, 0.468], ["O", 0.0405, 0.5387, 0.7977], ["Ge", 0.7883, 0.649, 0.7162], ["O", 0.3764, 0.7283, 0.9735], ["O", 0.521, 0.0731, 0.9013], ["O", 0.4738, 0.9379, 0.4485], ["O", 0.5934, 0.4322, 0.95], ["B", 0.4032, 0.2775, 0.5442], ["O", 0.615, 0.7169, 0.9599], ["O", 0.735, 0.3093, 0.4462], ["O", 0.6683, 0.8364, 0.8389], ["O", 0.2354, 0.6602, 0.5286], ["O", 0.3225, 0.4779, 0.9657], ["O", 0.2024, 0.3582, 0.7604], ["O", 0.3078, 0.054, 0.8745], ["Ge", 0.1317, 0.5597, 0.4971], ["O", 0.4819, 0.178, 0.823], ["O", 0.9172, 0.0391, 0.6952], ["O", 0.2285, 0.4382, 0.8457], ["O", 0.8263, 0.4065, 0.8252], ["O", 0.6399, 0.1264, 0.9885], ["O", 0.5908, 0.4581, 0.5621], ["O", 0.086, 0.7215, 0.656], ["Ge", 0.2722, 0.8817, 0.6004], ["O", 0.803, 0.8073, 0.7167], ["B", 0.9971, 0.6143, 0.7647], ["O", 0.0132, 0.6707, 0.5073], ["O", 0.9836, 0.0126, 0.7764], ["O", 0.4196, 0.3287, 0.8905], ["Ge", 0.8166, 0.9225, 0.6795], ["O", 0.3931, 0.3655, 0.5736], ["O", 0.1178, 0.0221, 0.8451], ["O", 0.293, 0.5817, 0.7767], ["O", 0.0556, 0.1389, 0.5243], ["O", 0.4671, 0.2145, 0.6404], ["O", 0.4818, 0.4734, 0.6248], ["O", 0.4174, 0.3106, 0.5059], ["B", 0.0998, 0.2588, 0.9222], ["O", 0.7969, 0.9402, 0.9655], ["Ge", 0.7388, 0.1125, 0.5686], ["Ge", 0.2002, 0.4705, 0.7967], ["O", 0.0828, 0.2513, 0.6355], ["Ge", 0.0136, 0.8091, 0.6179], ["O", 0.4393, 0.2626, 0.9662], ["O", 0.7943, 0.8019, 0.4438], ["O", 0.3065, 0.0559, 0.7794], ["O", 0.1266, 0.621, 0.9874], ["O", 0.4217, 0.9681, 0.704], ["Ge", 0.6444, 0.5779, 0.9342], ["O", 0.8307, 0.334, 0.6394], ["O", 0.1349, 0.1784, 0.8935], ["O", 0.6131, 0.0387, 0.5911], ["B", 0.1229, 0.2611, 0.7633], ["O", 0.4087, 0.1572, 0.5551], ["O", 0.6389, 0.598, 0.7263], ["O", 0.6249, 0.6243, 0.4181], ["O", 0.5761, 0.3865, 0.7742], ["O", 0.2907, 0.8348, 0.4326], ["O", 0.1249, 0.1378, 0.0021], ["O", 0.0682, 0.2449, 0.7998], ["O", 0.7658, 0.3773, 0.7161], ["Ge", 0.5178, 0.211, 0.8752], ["Ge", 0.4392, 0.4033, 0.9372], ["Ge", 0.0379, 0.0465, 0.7283], ["O", 0.2649, 0.6547, 0.6917], ["O", 0.8726, 0.6809, 0.8355], ["Ge", 0.3557, 0.6882, 0.9212], ["O", 0.8771, 0.5975, 0.7576], ["O", 0.8969, 0.3612, 0.9967], ["O", 0.8326, 0.8308, 0.906], ["O", 0.1276, 0.6552, 0.4119], ["O", 0.9613, 0.0058, 0.4564], ["O", 0.2919, 0.7503, 0.6304], ["O", 0.1184, 0.9289, 0.6083], ["B", 0.002, 0.7572, 0.5363], ["Ge", 0.6144, 0.4365, 0.7251], ["B", 0.1252, 0.3414, 0.6613], ["O", 0.1336, 0.4087, 0.521], ["Ge", 0.5683, 0.0083, 0.7208], ["B", 0.1857, 0.0853, 0.8729], ["O", 0.3764, 0.8307, 0.8977]]}, "structure_after_r2scan": {"lattice_angstrom": [[10.88, 0.0, 0.0], [0.0, 10.88, 0.0], [0.0, 0.0, 33.58]], "sites_fractional": [["Si", 0.008, 0.0296, 0.4101], ["Si", 0.224, 0.2276, 0.4027], ["Si", 0.0331, 0.5378, 0.41], ["Si", 0.23, 0.7533, 0.3976], ["Si", 0.5187, 0.0068, 0.4073], ["Si", 0.7046, 0.2318, 0.4059], ["Si", 0.5238, 0.5231, 0.4024], ["Si", 0.7291, 0.7313, 0.409], ["Si", 0.1213, 0.382, 0.3655], ["Si", 0.3733, 0.1173, 0.3655], ["Si", 0.1071, 0.8881, 0.3635], ["Si", 0.3751, 0.6303, 0.3643], ["Si", 0.6189, 0.3753, 0.3618], ["Si", 0.8649, 0.1318, 0.3689], ["Si", 0.6264, 0.8728, 0.3638], ["Si", 0.8734, 0.6215, 0.3667], ["Si", 0.9951, 0.2521, 0.3262], ["Si", 0.2467, 0.9987, 0.3241], ["Si", 0.9938, 0.749, 0.325], ["Si", 0.2513, 0.5006, 0.3247], ["Si", 0.494, 0.2463, 0.324], ["Si", 0.7522, 0.0011, 0.3255], ["Si", 0.5004, 0.7514, 0.3237], ["Si", 0.7526, 0.4981, 0.3245], ["Si", 0.125, 0.125, 0.2835], ["Si", 0.375, 0.375, 0.2835], ["Si", 0.125, 0.625, 0.2835], ["Si", 0.375, 0.875, 0.2835], ["Si", 0.625, 0.125, 0.2835], ["Si", 0.875, 0.375, 0.2835], ["Si", 0.625, 0.625, 0.2835], ["Si", 0.875, 0.875, 0.2835], ["Si", 0.0, 0.0, 0.243], ["Si", 0.25, 0.25, 0.243], ["Si", 0.0, 0.5, 0.243], ["Si", 0.25, 0.75, 0.243], ["Si", 0.5, 0.0, 0.243], ["Si", 0.75, 0.25, 0.243], ["Si", 0.5, 0.5, 0.243], ["Si", 0.75, 0.75, 0.243], ["Si", 0.125, 0.375, 0.2025], ["Si", 0.375, 0.125, 0.2025], ["Si", 0.125, 0.875, 0.2025], ["Si", 0.375, 0.625, 0.2025], ["Si", 0.625, 0.375, 0.2025], ["Si", 0.875, 0.125, 0.2025], ["Si", 0.625, 0.875, 0.2025], ["Si", 0.875, 0.625, 0.2025], ["Si", 0.0, 0.25, 0.162], ["Si", 0.25, 0.0, 0.162], ["Si", 0.0, 0.75, 0.162], ["Si", 0.25, 0.5, 0.162], ["Si", 0.5, 0.25, 0.162], ["Si", 0.75, 0.0, 0.162], ["Si", 0.5, 0.75, 0.162], ["Si", 0.75, 0.5, 0.162], ["Si", 0.125, 0.125, 0.1215], ["Si", 0.375, 0.375, 0.1215], ["Si", 0.125, 0.625, 0.1215], ["Si", 0.375, 0.875, 0.1215], ["Si", 0.625, 0.125, 0.1215], ["Si", 0.875, 0.375, 0.1215], ["Si", 0.625, 0.625, 0.1215], ["Si", 0.875, 0.875, 0.1215], ["Si", 0.0027, 0.9954, 0.0798], ["Si", 0.2557, 0.2485, 0.0803], ["Si", 0.007, 0.4956, 0.0822], ["Si", 0.2478, 0.7578, 0.0811], ["Si", 0.5016, 0.9933, 0.0819], ["Si", 0.7522, 0.2486, 0.0808], ["Si", 0.5096, 0.4947, 0.0797], ["Si", 0.7517, 0.746, 0.08], ["Si", 0.1264, 0.3698, 0.0401], ["Si", 0.3829, 0.1183, 0.0416], ["Si", 0.1299, 0.876, 0.0362], ["Si", 0.3559, 0.6075, 0.0483], ["Si", 0.6358, 0.3738, 0.037], ["Si", 0.8774, 0.1218, 0.0406], ["Si", 0.6191, 0.8664, 0.0401], ["Si", 0.8851, 0.6205, 0.0427], ["Si", 0.001, 0.2431, 0.9979], ["Si", 0.2301, 0.0368, 0.9995], ["Si", 0.0212, 0.7241, 0.0005], ["Si", 0.2274, 0.5184, 0.0017], ["Si", 0.5295, 0.2175, 0.0026], ["Si", 0.7333, 0.014, 0.0026], ["Si", 0.5153, 0.802, 0.9816], ["Si", 0.8002, 0.4711, 0.0012], ["O", 0.3636, 0.9902, 0.6165], ["B", 0.1991, 0.7173, 0.6581], ["Ge", 0.7543, 0.7459, 0.8707], ["O", 0.0663, 0.199, 0.7325], ["B", 0.7876, 0.3352, 0.4805], ["Ge", 0.7721, 0.2582, 0.8422], ["Ge", 0.0147, 0.2965, 0.5203], ["O", 0.0189, 0.5028, 0.4559], ["O", 0.0566, 0.68, 0.7446], ["O", 0.8465, 0.5767, 0.6734], ["O", 0.0089, 0.2204, 0.9482], ["O", 0.4921, 0.9379, 0.9639], ["Ge", 0.4599, 0.1039, 0.5983], ["O", 0.905, 0.2936, 0.4823], ["O", 0.993, 0.5205, 0.8837], ["O", 0.9902, 0.8833, 0.5291], ["B", 0.3014, 0.7589, 0.5229], ["Ge", 0.8711, 0.4172, 0.6771], ["Ge", 0.9323, 0.2511, 0.6084], ["O", 0.3882, 0.7865, 0.4933], ["O", 0.1428, 0.3758, 0.9256], ["Ge", 0.9938, 0.1005, 0.822], ["Ge", 0.3944, 0.9791, 0.923], ["Ge", 0.2796, 0.9595, 0.7412], ["O", 0.4648, 0.5736, 0.9117], ["O", 0.5461, 0.1545, 0.7372], ["B", 0.6644, 0.3725, 0.5433], ["B", 0.8578, 0.8504, 0.9452], ["Ge", 0.7176, 0.8942, 0.7954], ["O", 0.951, 0.7821, 0.9616], ["O", 0.2435, 0.3639, 0.6617], ["O", 0.2777, 0.2761, 0.4442], ["O", 0.8553, 0.8626, 0.6356], ["O", 0.9839, 0.7227, 0.5764], ["O", 0.6563, 0.2745, 0.877], ["O", 0.7947, 0.0556, 0.5211], ["Ge", 0.5695, 0.2258, 0.7826], ["O", 0.5753, 0.9174, 0.7671], ["O", 0.7282, 0.3998, 0.5098], ["O", 0.8564, 0.1116, 0.5999], ["O", 0.6636, 0.2574, 0.5603], ["O", 0.2143, 0.6353, 0.9053], ["Ge", 0.3789, 0.9871, 0.8248], ["Ge", 0.1499, 0.4953, 0.892], ["O", 0.703, 0.6021, 0.8866], ["O", 0.6118, 0.1192, 0.4192], ["O", 0.4803, 0.4412, 0.4398], ["O", 0.1398, 0.9628, 0.7149], ["O", 0.6487, 0.9772, 0.6818], ["Ge", 0.2192, 0.6829, 0.7407], ["O", 0.2633, 0.0167, 0.9519], ["O", 0.2822, 0.8124, 0.7621], ["O", 0.8828, 0.1501, 0.8558], ["Ge", 0.948, 0.0193, 0.5062], ["Ge", 0.4045, 0.3547, 0.653], ["B", 0.4921, 0.4357, 0.586], ["O", 0.2604, 0.5297, 0.464], ["O", 0.121, 0.1271, 0.4149], ["O", 0.0344, 0.4046, 0.6814], ["O", 0.2932, 0.8561, 0.5496], ["O", 0.9377, 0.3329, 0.5644], ["O", 0.4724, 0.384, 0.6996], ["O", 0.7805, 0.5525, 0.9612], ["O", 0.7173, 0.1852, 0.7989], ["Ge", 0.9053, 0.5341, 0.8417], ["B", 0.383, 0.8503, 0.4591], ["Ge", 0.3505, 0.4004, 0.4668], ["O", 0.0256, 0.5407, 0.7994], ["Ge", 0.7789, 0.6418, 0.7154], ["O", 0.3823, 0.7268, 0.9752], ["O", 0.5105, 0.0731, 0.9005], ["O", 0.4721, 0.9334, 0.4471], ["O", 0.5893, 0.432, 0.9505], ["B", 0.3999, 0.2817, 0.5433], ["O", 0.6139, 0.7274, 0.9544], ["O", 0.727, 0.3119, 0.4457], ["O", 0.6529, 0.8299, 0.841], ["O", 0.2355, 0.6552, 0.5273], ["O", 0.3164, 0.4788, 0.9647], ["O", 0.175, 0.3596, 0.7617], ["O", 0.2962, 0.051, 0.8734], ["Ge", 0.1278, 0.5593, 0.4963], ["O", 0.4722, 0.1831, 0.8238], ["O", 0.8938, 0.036, 0.6984], ["O", 0.2166, 0.4426, 0.8467], ["O", 0.8255, 0.4042, 0.8283], ["O", 0.6413, 0.1254, 0.9878], ["O", 0.5918, 0.4587, 0.5621], ["O", 0.0737, 0.7313, 0.6567], ["Ge", 0.2588, 0.8838, 0.5988], ["O", 0.7925, 0.8, 0.7164], ["B", 0.9808, 0.6087, 0.7656], ["O", 0.0114, 0.6711, 0.5082], ["O", 0.9634, 0.0095, 0.78], ["O", 0.4086, 0.3315, 0.8917], ["Ge", 0.7988, 0.9182, 0.6805], ["O", 0.3928, 0.3675, 0.5734], ["O", 0.0999, 0.0161, 0.8489], ["O", 0.2784, 0.5765, 0.7747], ["O", 0.0512, 0.1373, 0.5218], ["O", 0.462, 0.2106, 0.638], ["O", 0.4826, 0.4699, 0.6251], ["O", 0.4164, 0.3187, 0.5055], ["B", 0.0928, 0.2588, 0.922], ["O", 0.7983, 0.9416, 0.9655], ["Ge", 0.7316, 0.112, 0.5657], ["Ge", 0.1841, 0.4722, 0.798], ["O", 0.0776, 0.25, 0.6317], ["Ge", 0.0015, 0.8162, 0.6181], ["O", 0.4386, 0.2578, 0.9661], ["O", 0.7913, 0.8047, 0.4426], ["O", 0.2854, 0.0545, 0.783], ["O", 0.1241, 0.6191, 0.9862], ["O", 0.3995, 0.9705, 0.7068], ["Ge", 0.64, 0.5779, 0.9346], ["O", 0.8255, 0.3367, 0.6356], ["O", 0.1328, 0.1876, 0.891], ["O", 0.6058, 0.0374, 0.5879], ["B", 0.0982, 0.2612, 0.7661], ["O", 0.4008, 0.16, 0.553], ["O", 0.6286, 0.5892, 0.7224], ["O", 0.6231, 0.626, 0.4171], ["O", 0.5717, 0.3829, 0.7725], ["O", 0.2837, 0.833, 0.4343], ["O", 0.1241, 0.1385, 0.003], ["O", 0.0555, 0.2391, 0.8037], ["O", 0.759, 0.3696, 0.713], ["Ge", 0.5057, 0.2139, 0.8762], ["Ge", 0.4358, 0.4005, 0.9391], ["Ge", 0.0137, 0.047, 0.7318], ["O", 0.2546, 0.6639, 0.6912], ["O", 0.8604, 0.685, 0.8347], ["Ge", 0.3577, 0.6883, 0.9231], ["O", 0.8611, 0.59, 0.758], ["O", 0.8933, 0.3592, 0.9929], ["O", 0.8301, 0.8351, 0.9053], ["O", 0.1255, 0.6547, 0.4102], ["O", 0.9593, 0.0014, 0.4547], ["O", 0.2772, 0.7519, 0.6285], ["O", 0.1069, 0.9356, 0.6081], ["B", 0.9962, 0.7584, 0.5366], ["Ge", 0.6078, 0.4277, 0.7231], ["B", 0.1194, 0.3386, 0.6582], ["O", 0.1308, 0.407, 0.5193], ["Ge", 0.55, 0.999, 0.7228], ["B", 0.1746, 0.085, 0.8734], ["O", 0.3747, 0.8322, 0.8996]]}, "definitions": "The barrier for holes is the channel's valence edge less the insulator's, and that for electrons is the insulator's conduction edge less the channel's. By our own rule, the glass's valence edge passes over one filled level for every 20 anions, which in oxides usually puts it 0.2 to 0.7 eV under the highest, and with nitrogen can put it further. Its conduction edge passes over up to as many empty levels that are spread over fewer than ten atoms.", "notes_on_the_results": {"why_null": "Most of this design's stacks have no gap, so charge can cross their interfaces and pin the line-up. The mean barriers are left null, as are those of each stack with no gap."}, "run_times": ["r²SCAN and HSE06 on the channel's crystal in our DFT code (8 atoms): 26 s on 16 vCPUs (Intel Xeon).", "melt, quench and vibrations of the glass with PET-MAD, 6 runs (114 atoms): 2,451 to 2,650 s each on 4 vCPUs (AMD EPYC).", "r²SCAN relaxation of the glass in our DFT code, 6 runs (114 atoms): 265 to 439 s each on 16 vCPUs (AMD EPYC, Intel Xeon).", "levels of the glass in our DFT code, once with HSE06 and twice with dielectric-dependent PBE0, 6 runs (114 atoms): 340 to 924 s each on 16 vCPUs (AMD EPYC, Intel Xeon).", "melt and quench of the insulator on the channel with PET-MAD, 10 runs (235 atoms): 533 to 1,844 s each on 16 vCPUs (AMD EPYC, Intel Xeon).", "r²SCAN relaxation of the stack in our DFT code, 10 runs (235 atoms): 141 to 675 s each on 16 vCPUs (AMD EPYC, Intel Xeon)."]}